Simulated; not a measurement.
{"formula": "C8H30N4O12P4", "space_group": "P-1", "property": "effective masses", "method": {"name": "r²SCAN+rVV10 without spin–orbit coupling or phonons, as the bare bands' conductivity masses, averaged over each edge's carriers at 300 K", "program": "The DFT code and BoltzTraP2 26.3.1"}, "notes": ["A carrier's mass is the harmonic mean over directions.", "The distance to the next band is the least at one k-point, among the states within 0.1 eV of the edge.", "Values are capped at 50 mₑ. A heavier mass is only rough, and the interpolation's noise can make it far too light.", "Coordinates of k are in the reciprocal axes of the conventional cell.", "The remaining notes are on the crystal's structure and ground state.", "In a crystal of molecules, the gap in r²SCAN+rVV10 was typically 35 to 45% narrower than by G₀W₀ in our tests."], "caution": "Some of these results are doubtful; see the notes after them.", "values": {"electron_mass_mₑ": 1.6, "electron_masses_by_direction_mₑ": {"along a": 0.95, "at 7° from the normal to the ab plane": 1.4, "at 9° from b": 10}, "electron_density_of_states_mass_mₑ": 2.8, "effective_density_of_conduction_states_at_300_K_per_cm3": 1.1e+20, "conduction_bottom_at": "zone-boundary point k = (0, 0.5, 0)", "distance_to_the_next_conduction_band_eV": 0.45, "hole_mass_mₑ": 10, "hole_masses_by_direction_mₑ": {"along a": 3.5, "at 8° from [01−1]": "over 50", "at 17° from [011]": "over 50"}, "hole_density_of_states_mass_mₑ": 11, "effective_density_of_valence_states_at_300_K_per_cm3": 9e+20, "valence_top_at": "zone-boundary point k = (0, 0.5, 0)", "distance_to_the_next_valence_band_eV": 0.12}, "structure": {"cell": {"a": 5.647, "b": 8.02, "c": 10.493, "alpha": 72.51, "beta": 79.27, "gamma": 85.34}, "sites": [["C", "2i", 0.0797, 0.0762, 0.4586], ["C", "2i", 0.2734, 0.0499, 0.9049], ["C", "2i", 0.3103, 0.2327, 0.9129], ["C", "2i", 0.3675, 0.3726, 0.7752], ["H", "2i", 0.0293, 0.1928, 0.4919], ["H", "2i", 0.0172, 0.4821, 0.7545], ["H", "2i", 0.0581, 0.2976, 0.7198], ["H", "2i", 0.1234, 0.8453, 0.6962], ["H", "2i", 0.1138, 0.0098, 0.2793], ["H", "2i", 0.1217, 0.0484, 0.8545], ["H", "2i", 0.1585, 0.2249, 0.2561], ["H", "2i", 0.1484, 0.2765, 0.9712], ["H", "2i", 0.1867, 0.4744, 0.6039], ["H", "2i", 0.2686, 0.0433, 0.4651], ["H", "2i", 0.2339, 0.9604, 1.0069], ["H", "2i", 0.2666, 0.5394, 1.0105], ["H", "2i", 0.4333, -0.0001, 0.8507], ["H", "2i", 0.4583, 0.2283, 0.9676], ["H", "2i", 0.4929, 0.7545, 0.5109], ["P", "2i", 0.3801, 0.6971, 0.3404], ["P", "2i", 0.4449, 0.5807, 0.7972], ["O", "2i", 0.217, 0.8204, 0.2532], ["O", "2i", 0.2427, 0.6081, 0.9163], ["O", "2i", 0.2628, 0.5385, 0.4408], ["O", "2i", 0.3072, 0.4387, 0.1631], ["O", "2i", 0.4067, 0.7283, 0.6738], ["O", "2i", 0.4867, 0.196, 0.5901], ["N", "2i", 0.0548, 0.1189, 0.3138], ["N", "2i", 0.1472, 0.4104, 0.7092]], "relaxed_in": "r²SCAN+rVV10", "starting_structure": "a measured one from the Crystallography Open Database"}, "ground_state": {"method": "r²SCAN+rVV10", "program": "dft", "energy_above_hull_meV_per_atom": 79, "magnetic_order": "none"}, "notes_on_the_results": {"notes": ["Holes, whose edge lies at the zone-boundary point k = (0, 0.5, 0): 3.49 mₑ along a, 79 at 8° from [01−1] and 820 at 17° from [011], with a harmonic mean of 9.99. Their density-of-states mass, with all bands and valleys, is 10.8 mₑ. At the edge's own wavevector, the next band lies 0.26 eV lower. Among the states within 0.1 eV of the edge, that vertical distance falls to about 0.12 eV."], "on_the_method": {"known_error": "We have no test on crystals of molecules or on bands as narrow as its holes', whose masses depend strongly on the functional, and whose real carriers often hop as small polarons."}}, "run_times": {"this_property": ["r²SCAN+rVV10 single point with band energies, 5 runs (58 atoms, 24 k-points): from 21 s (bands at 71 k-points) to 58 s (bands at 320 k-points) on 16 vCPUs, summing to 2.8 min.", "BoltzTraP2, band interpolation and Boltzmann transport (58 atoms, 5 bands, 597 irreducible k-points): 7 s on 4 vCPUs (Intel Xeon).", "Together these used 45 vCPU-minutes."]}}